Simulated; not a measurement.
{"formula": "Mg3MnCl8", "space_group": "R-3m", "property": "electric field gradients and quadrupole couplings", "method": {"name": "r²SCAN+U+rVV10 (U = 1.7 eV on Mn)", "program": "dft", "known_error": "In our tests on 74 crystals, none a known magnet or with a U, 83 quadrupole couplings lay typically 10% from the measured ones, but small ones can be far off, and in four salts with nearly degenerate d orbitals Fe's Mössbauer splittings were mostly 1.6 to 3 times too large."}, "notes": ["The gradients are for atoms at rest. Vzz is the tensor's principal value of largest size. A coupling is the size of eQVzz/h, for the isotope's tabulated quadrupole moment Q (Stone, IAEA, INDC(NDS)-0833, 2021). A site's number counts its element's sites in the structure's order.", "The gradients are those of the magnetic state, whose order, uneven filling of the orbitals or slight distortion can give a site a gradient or an asymmetry that the structure's symmetry forbids. Where it makes a site's atoms differ, the largest is given. An NQR line leaves out the hyperfine field of that order, which would split it.", "The remaining notes are on the crystal's structure and ground state.", "In our tests on five chlorides and bromides, the gap in r²SCAN with a U was up to 1.5 eV too narrow.", "r²SCAN+U+rVV10 can choose the wrong magnetic order, or give one to a crystal that really has none."], "structure": {"cell": {"a": 7.281, "c": 17.5}, "sites": [["Mg", "9d", 0.5, 0, 0.5], ["Mn", "3b", 0, 0, 0.5], ["Cl", "6c", 0, 0, 0.2448], ["Cl", "18h", 0.1645, 0.8355, 0.088]], "relaxed_in": "r²SCAN+U+rVV10 (U = 1.7 eV on Mn)", "starting_structure": "a calculated one from the Alexandria database"}, "values": {"sites": {"Mg": {"Vzz_1e21_V_per_m2": 0.25, "asymmetry": 0.25, "isotope": "25Mg", "quadrupole_coupling_size_MHz": 1.19, "highest_NQR_line_MHz": 0.353}, "Mn": {"Vzz_1e21_V_per_m2": 0.93, "asymmetry": 0.01, "isotope": "55Mn", "quadrupole_coupling_size_MHz": 7.45, "highest_NQR_line_MHz": 2.23}, "Cl1": {"Vzz_1e21_V_per_m2": -2.47, "asymmetry": 0.0, "Vzz_axis": "along c", "isotope": "35Cl", "quadrupole_coupling_size_MHz": 4.87, "highest_NQR_line_MHz": 2.44}, "Cl2": {"Vzz_1e21_V_per_m2": -2.28, "asymmetry": 0.25, "Vzz_axis": "at 52° to its shortest bond (to Mg)", "isotope": "35Cl", "quadrupole_coupling_size_MHz": 4.51, "highest_NQR_line_MHz": 2.28}}}, "ground_state": {"method": "r²SCAN+U+rVV10", "program": "dft", "energy_above_hull_meV_per_atom": 1, "magnetic_order": "antiferromagnetic"}, "notes_on_the_results": {"notes": ["By Löwdin's projections, Cl1's p orbital along the axis of Vzz holds 1.93 electrons, and the two across it 1.90 each on average; Cl2's p orbital along the axis of Vzz holds 1.92 electrons, and the two across it 1.89 each on average. These counts move charge from anions to cations, so they compare only between sites with like neighbours, and to about 0.03 electron. In our tests an imbalance of under 0.2 electron followed the gradient poorly.", "The remaining notes are on the crystal's structure and ground state.", "The crystal's relaxation began in space group C2/m with 12 atoms in the primitive cell, and ended within 0.03 Å of the higher symmetry of space group R-3m.", "The spins lie 7.2 Å or more apart and hardly couple, so they would be paramagnetic at all but the lowest temperatures."]}, "run_times": {"this_property": ["r²SCAN+U+rVV10 single point with electric field gradients (24 atoms, 72 k-points, spin-polarised): 15 s on 16 vCPUs (AMD EPYC).", "r²SCAN+U+rVV10 single point (24 atoms, 72 k-points, spin-polarised): 46 s on 16 vCPUs (Intel Xeon).", "Together these used 16 vCPU-minutes."]}}